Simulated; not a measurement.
{"formula": "RbCaUCl6", "space_group": "P-31c", "property": "magnetic ordering temperature, exchange couplings and magnons", "method": {"name": "r²SCAN+U (U = 1 eV on uranium) fit to collinear orders' energies, with a classical Monte Carlo", "program": "The DFT code and UppASD 6.0.2", "known_error": "Our tests had too few crystals with such spins to give its error."}, "notes": ["These values belong to the calculated collinear order, which may well not be the real one, and another order would have others.", "The couplings are from the energies of collinear orders, with the relaxed crystal held. 9 runs were made, in cells of up to 36 atoms. The k-meshes have 8 to 32 points.", "The Curie–Weiss temperature is much rougher than an ordering temperature, and can have the wrong sign where couplings compete.", "With the same couplings, quantum spins S would have mean-field and Curie–Weiss temperatures (S + 1)/S times as large as these classical ones.", "With a U the couplings and magnons may still be too strong. Classical spins order too low, which can hide that in the temperature.", "The remaining notes are on the crystal's structure and ground state.", "The ground state's moments on uranium are the spins alone, without the orbital moments that spin–orbit coupling brings. The real moments on uranium, and their order, may be quite different, or they may vanish.", "In our tests on UO₂, CeO₂ and CeF₃, the gap in r²SCAN+U was about 1 to 3 eV too narrow (against the measured gaps in Chen and Kaltsoyannis, J. Phys. Chem. C 126, 11426, 2022; Lukens et al., Chemical Science, 2023; and Itoh et al., Journal of Luminescence, 2009).", "With spin–orbit coupling a gap in r²SCAN+U is usually too narrow, so it needn't be nearer the real one than the gap without.", "r²SCAN+U can choose the wrong magnetic order, or give one to a crystal that really has none."], "caution": "Some of these results are doubtful; see the notes after them.", "values": {"curie_temperature_K": null}, "structure": {"cell": {"a": 7.257, "c": 13.885}, "sites": [["Rb", "2b", 0, 0, 0], ["Ca", "2c", "1/3", "2/3", 0.25], ["U", "2d", "2/3", "1/3", 0.25], ["Cl", "12i", 0.0037, 0.374, 0.1391]], "relaxed_in": "r²SCAN+U (U = 1 eV on uranium)", "starting_structure": "a calculated one from the Alexandria database"}, "ground_state": {"method": "r²SCAN+U", "program": "dft", "energy_above_hull_meV_per_atom": 34, "magnetic_order": "ferromagnetic", "kind_of_order_is_decided_in_this_method": false}, "notes_on_the_results": {"notes": ["Because of the f moments of U, none of the figures below is given as a value.", "They are fitted to E = −Σ J e·e over pairs of unit vectors, so a positive J favours parallel spins. There are 2 couplings, out to 8.1 Å, which take in those of longer bonds. The fit misses the energies by 0.00 meV per spin, where those energies span 0.07 meV per spin. The spins are U 3.0 μB, by the orders' net moments. Spin–orbit coupling is left out, and the functional describes the f moments of U badly, so what follows may be far from the truth.", "The chief couplings in meV, each with the first atom's number of such neighbours: U–U +0.02 (6 at 7.26 Å), 0.00 (6 at 8.11 Å).", "All of one atom's couplings add up to: U +0.10 meV.", "In the model this order is stable against every small turn, so no spiral, canting or other order lies lower.", "In a classical Monte Carlo (UppASD) it orders at 0.25 K, against 0.39 K in mean field. The Curie–Weiss temperature is +0.39 K for these classical spins.", "Magnons, by UppASD's linear spin-wave theory without anisotropy: their band is 0.10 meV wide, and the stiffness D of ħω = Dq² is 0.36 meV Å², the geometric mean of three principal values that run from 0.07 to 0.85. That is an exchange stiffness A of 0.00 pJ/m.", "The remaining notes are on the crystal's structure and ground state.", "The magnetic order is undecided, since the lowest states are too close to rank with confidence. The spins lie 7.3 Å or more apart and hardly couple, so they would be paramagnetic at all but the lowest temperatures."]}, "run_times": {"this_property": ["r²SCAN+U single point, 2 runs (18 atoms, 32 k-points, spin-polarised): 23 s to 3.0 min each on 4 vCPUs.", "r²SCAN+U single point, 7 runs (36 atoms, spin-polarised): from 25 s (16 k-points) to 2.0 min (8 k-points) on 16 vCPUs, summing to 7.8 min.", "UppASD, classical Heisenberg Monte Carlo temperature scan with the model's ground state and spin waves (2 spins and 12 couplings per cell, supercells of some thousands of spins): 19 s on 16 vCPUs (Intel Xeon).", "Together these used 2.4 vCPU-hours."]}}